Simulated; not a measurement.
{"formula": "MgGa2O4", "space_group": "Imma", "property": "point defect", "of": {"defect": "interstitial Mg"}, "method": {"name": "r²SCAN supercell at one k-point, searched from several starting structures in PBEsol, corrected for its size, and set against HSE06's band edges", "program": "VASP 6.6.1, with our DFT code for the band edges and the permittivity, and pydefect 0.10.1 for the correction"}, "notes": ["Charges from +2 to 0 were calculated, in a supercell of 84 atoms whose images lie 10.1 Å apart. There, at one mean-value k-point, away from Γ, VASP relaxed eight defect structures with PBEsol, and then, with r²SCAN, the best at each charge that the defect held. A relaxation stops, often at its first step in the second functional, once it is predicted to gain under 4 meV more in the first or 8 meV in the second, and that gain is counted. One that runs out of steps may have up to 50 meV left. The size correction (after Kumagai and Oba) uses a static permittivity of 9.1 to 10.5 by axis.", "Only its likeliest places were calculated, so a lower one may have been missed. Only the nearest neighbours are listed, so longer bonds may be left out. HSE06 often makes so wide a gap too narrow, by a few tenths of an eV or, in the widest, by over 2 eV, so levels may lie further from one edge or both than is given, and one just inside the true gap may be missed. The edges' error also passes into the formation energies of charged states, and of those with a shallow or localised carrier.", "The remaining notes are on the crystal's structure and ground state.", "The gap in r²SCAN is typically 20 to 30% too narrow, by our tests."], "caution": "Some of these results are doubtful; see the notes after them.", "values": {"host_band_gap_eV": 4.55, "stable_charges": [2, 1], "further_charges_may_be_stable": true, "transition_levels": [{"charges": "+2/+1", "above_valence_band_eV": null, "below_conduction_band_eV": null}], "formation_energy_with_fermi_level_at_valence_band_top_eV": {"+2": -3.04, "+1": null}, "formation_energy_with_fermi_level_in_mid_gap_eV": 1.51, "growth_for_these_energies": {"favours_the_defect": "most", "chemical_potentials_from_elements_at_0_K_eV": {"Mg": -2.36}, "in_equilibrium_with": ["elemental Ga", "solid MgO from the Materials Project"]}, "opposite_growth": {"chemical_potentials_from_elements_at_0_K_eV": {"Mg": -5.17}, "in_equilibrium_with": ["O₂ gas at 1000 K and 1 bar", "solid Ga₂O₃ from the Materials Project"], "adds_to_formation_energy_eV": 2.81}, "unpaired_electrons": {"+2": 0, "+1": 1}}, "structure": {"cell": {"a": 5.814, "b": 5.898, "c": 8.241}, "sites": [["Mg", "4c", 0.25, 0.25, 0.25], ["Ga", "4a", 0, 0, 0], ["Ga", "4e", 0, 0.25, 0.6347], ["O", "8h", 0, 0.009, 0.2375], ["O", "8i", 0.2359, 0.25, 0.0003]], "relaxed_in": "r²SCAN", "starting_structure": "a calculated one from the Materials Project"}, "ground_state": {"method": "r²SCAN", "program": "our DFT code", "energy_above_hull_meV_per_atom": 6, "magnetic_order": "none"}, "notes_on_the_results": {"notes": ["Aligned by the mean electrostatic potential, HSE06's valence-band top lies 0.83 eV below r²SCAN's, and its conduction-band bottom 0.28 eV above r²SCAN's, whose gap is 3.44 eV with the supercell's settings. Unless it is said below, a deep level stays put while those edges move, so its depth changes by that edge's shift.", "It isn't known whether the defect can turn negative.", "At a charge of +2, it has 5 O at 1.85 to 2.17 Å, and one Ga atom has moved 1.4 Å away from it. At a charge of +1 the defect has the localised electron. 33% of its orbital is on one Ga, with 24% in all on three O and 8% on another Ga nearby. The first Ga's 5 bonds to O, of 1.79 to 2.13 Å, lengthen by between 0.02 and 0.33 Å.", "From its element at 0 K, whatever else that would form, it costs 2.36 eV less.", "The following capture's numbers are only for information, and aren't settled, since the energy of one of its two charges isn't. At a charge of +1 the defect can capture a hole from the valence-band top, which frees 4.11 eV. The atoms then move, by 2.6 amu^½ Å in mass-weighted distance, and give 1.68 eV to phonons, so the emission peaks at 2.43 eV. Of that relaxation, 0.47 eV is the correction for the cell's size, mostly for the ions' polarisation beyond it. The motion and its forces are only those within the cell. By the forces that set off that motion, the phonons' mean energy is 63 meV, and so the Huang–Rhys factor is 27. That makes the band 0.76 eV wide at half its height in the cold, and 0.84 eV at 300 K. The two states' parabolas cross 0.88 eV up, which is the classical barrier to capture without light. Any error in HSE06's gap passes into these energies.", "These further numbers aren't settled. By r²SCAN's own states, at +2, +1 and 0, without the trapped one, (+1/0) lies 0.45 eV inside the conduction band.", "At a charge of +1 the electron is loosely trapped. In our tests such ones came out up to 1.1 eV deeper than in HSE06, so that charge's energy and levels aren't settled. Whether a charge more negative than +1 is stable isn't known, since that turns on an energy that this method can't give.", "These numbers aren't settled, and are only for information. With the Fermi level at the valence-band top, the formation energy came out at 1.08 eV at a charge of +1 and 5.59 eV or less at 0. A bound isn't a run's energy, but that of the next charge with a weakly bound carrier added. A localised carrier's energy is from an orbital of the distorted cell without it, and moves with its band edge from r²SCAN to HSE06. Counted from the valence-band top, the runs put the level (+2/+1) at 4.11 eV.", "O₂ is taken as no richer than at 1000 K and 1 bar, and all else is at 0 K. With the Fermi level less than 1.52 eV above the valence-band top its energy is below zero, so it would form until it had pushed the Fermi level back.", "The remaining notes are on the crystal's structure and ground state.", "The crystal lies 6 meV per atom above another structure of this formula, one from OQMD in space group P4_122."], "on_the_method": {"known_error": "This sort of defect wasn't checked systematically, but donors' levels deeper than 0.1 eV were 0.4 eV from measured ones on average, and anion vacancies' 0.6 eV; formation energies were 0.5 eV off for Schottky and Frenkel pairs, nearly all in halides, and a like calculation of neutral oxygen vacancies was 0.8 eV off."}}, "run_times": {"this_property": ["Our DFT code, r²SCAN single point (14 atoms, 4×4×4 k-mesh): 5 s on 4 vCPUs (Intel Xeon 6975P-C).", "Our DFT code, HSE06 single point with band energies (14 atoms, 48 k-points, bands at 1 k-point): 23 s on 16 vCPUs (AMD EPYC).", "Our DFT code, r²SCAN single point with band energies (14 atoms, 5×5×5 k-mesh, bands at 4 k-points): 8 s on 4 vCPUs (AMD EPYC).", "Our DFT code, r²SCAN DFPT Γ-point phonons, permittivity and Born charges with their ground state (14 atoms, 4×4×4 k-mesh, further k-points of its own for the field's response): 25 s on 16 vCPUs (AMD EPYC).", "pydefect, finite-size charge corrections, 14 runs: 2 to 3 s each on 4 vCPUs (AMD EPYC), summing to 30 s.", "Its runs, timed or not, include those on the perfect crystal, and any on an element, but not those behind its hull of competing phases."]}}